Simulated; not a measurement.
{"formula": "InSbSe", "space_group": "Pm", "property": "point defect", "of": {"defect": "interstitial H"}, "method": {"name": "DD-RSH-CAM supercell at one k-point, with the atoms held where r²SCAN+rVV10 left them after a search in PBEsol, and corrected for its size", "program": "VASP 6.6.1, with our DFT code for the band gap and the permittivities, and pydefect 0.10.1 for the correction", "known_error": "Hydrogen's levels were 0.13 eV from measured ones on average in eight semiconductors."}, "notes": ["Charges from +1 to −1 were calculated, in a supercell of 48 atoms whose images lie 11.8 Å apart. There, at one mean-value k-point, away from Γ, VASP relaxed 16 defect structures with PBEsol, and then, with r²SCAN+rVV10, the best at each charge that the defect held. A relaxation stops, often at its first step in the second functional, once it is predicted to gain under 4 meV more in the first or 8 meV in the second, and that gain is counted. One that runs out of steps may have up to 50 meV left. The size correction (after Kumagai and Oba) uses a static permittivity of 8.3 to 11.6 by axis.", "Only its likeliest places were calculated, so a lower one may have been missed. Only the nearest neighbours are listed, so longer bonds may be left out.", "The remaining notes are on the crystal's structure and ground state.", "Without spin–orbit coupling, a narrow gap in r²SCAN+rVV10 of a compound of Sb, Te, Hg or Tl can be too wide as well as too narrow."], "values": {"host_band_gap_eV": 1.6, "stable_charges": [1, -1], "transition_levels": [{"charges": "+1/-1", "above_valence_band_eV": 1.08, "below_conduction_band_eV": 0.52}]}, "structure": {"cell": {"a": 6.799, "b": 4.072, "c": 7.56, "beta": 106.9}, "sites": [["In", "1a", 0, 0, 0], ["In", "1b", 0.4662, 0.5, 0.0224], ["Sb", "1a", 0.2002, 0, 0.3854], ["Sb", "1b", 0.4986, 0.5, 0.401], ["Se", "1a", 0.5966, 0, 0.864], ["Se", "1b", 0.0806, 0.5, 0.8069]], "relaxed_in": "r²SCAN+rVV10", "starting_structure": "a calculated one from the Alexandria database"}, "ground_state": {"method": "r²SCAN+rVV10", "program": "our DFT code", "energy_above_hull_meV_per_atom": 29, "magnetic_order": "none"}, "notes_on_the_results": {"notes": ["VASP then ran DD-RSH-CAM on three of the defect's structures and on the perfect cell, with the atoms held. Those are the states that were stable in r²SCAN or might become so, and the hybrid hasn't tested any other charge. The valence-band top is the perfect cell's highest level, moved by r²SCAN's step from its k-point to the true top, and the gap of 1.6 eV is DD-RSH-CAM's by our DFT code. These values leave out spin–orbit coupling, which narrows the ground state's gap by 0.03 eV. DD-RSH-CAM's share of exact exchange falls from 100% at short range to 13% at long range, which is the inverse of the crystal's electronic permittivity, and is half way between at 0.4 Å.", "As the Fermi level rises through the gap, the defect's charge goes from +1 to −1. (+1/−1) lies 1.08 eV above the valence-band top and 0.52 eV below the conduction-band bottom. It takes more than one electron at once (negative U), and there the charge 0 lies 0.38 eV higher.", "Counting from the valence-band top, the study from r²SCAN+rVV10's energies, in HSE06's gap of 1.4 eV, has (+1/−1) at 0.74 eV. That puts (+1/−1) 0.62 eV below HSE06's conduction-band bottom.", "At a charge of +1, it has 1 Sb at 1.72 Å. At a charge of −1, it has 2 In at 1.97 to 2.21 Å."]}, "run_times": {"this_property": ["Our DFT code, r²SCAN DFPT permittivity and Born charges with their ground state (6 atoms, 120 k-points, further k-points of its own for the field's response): 9.0 min on 4 vCPUs (Intel Xeon Platinum 8259CL).", "Our DFT code, RPA@r²SCAN dielectric matrix at one q-point with its ground state (6 atoms, 2 k-points, 836 empty bands, 150 eV screening cutoff): 13 s on 16 vCPUs (AMD EPYC).", "Our DFT code, DD-RSH-CAM single point (6 atoms, 80 k-points): 1.8 min on 16 vCPUs (Intel Xeon).", "Our DFT code, DD-RSH-CAM's screened stand-in single point with band energies (6 atoms, 80 k-points, bands at 4 k-points): 3.0 min on 16 vCPUs (AMD EPYC).", "Our DFT code, r²SCAN single point, 2 runs (6 atoms): 9 s (50 k-points) and 12 s (200 k-points) on 4 vCPUs (AMD EPYC).", "Our DFT code, r²SCAN single point with band energies, 3 runs (6 atoms): from 7 s (96 k-points, bands at 4 k-points) to 22 s (50 k-points, bands at 103 k-points) on 4 vCPUs (AMD EPYC), summing to 37 s.", "Our DFT code, HSE06 single point with band energies (6 atoms, 80 k-points, bands at 5 k-points): 2.5 min on 16 vCPUs (Intel Xeon).", "Our DFT code, r²SCAN DFPT Γ-point phonons, permittivity and Born charges with their ground state (6 atoms, 120 k-points, further k-points of its own for the field's response): 2.1 min on 16 vCPUs (AMD EPYC).", "pydefect, finite-size charge corrections, 18 runs: 2 s each on 4 vCPUs (Intel Xeon), summing to 36 s.", "Its runs, timed or not, include those on the perfect crystal, and the semilocal search for the defect's structures."]}}